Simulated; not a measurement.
{"formula": "Nb4AuC2S", "space_group": "P-6m2", "property": "Bader charges", "method": {"name": "r²SCAN, with Bader's analysis of the density", "program": "our DFT code", "known_error": "In our tests on over 100 crystals, our DFT code's and VASP's mean charges of an element differed by 0.01 e in the median, and by about 0.3 e at most, in perchlorates, where our DFT code's match a calculation with all the electrons."}, "notes": ["A Bader charge is not an oxidation state: in a salt it's usually smaller, and in an alloy it also counts how the atoms share the space.", "Our own script averages the atoms' charges, and gives any maximum of the density on a bond between two like atoms of a non-metal or metalloid to those atoms.", "Electrons between the atoms, as in an electride, count as an atom's unless the density has a maximum there.", "The values leave out spin–orbit coupling."], "structure": {"cell": {"a": 3.265, "c": 12.454}, "sites": [["Nb", "2g", 0, 0, 0.3585], ["Nb", "2h", "1/3", "2/3", 0.1771], ["Au", "1a", 0, 0, 0], ["C", "2i", "2/3", "1/3", 0.2631], ["S", "1d", "1/3", "2/3", 0.5]], "relaxed_in": "r²SCAN", "starting_structure": "a calculated one from the Open Quantum Materials Database"}, "values": {"mean_charges_e": {"Nb": 1.54, "Au": -1.1, "C": -1.9, "S": -1.27}, "mean_basin_volumes_Å3": {"Nb": 12.5, "Au": 23.7, "C": 11.6, "S": 18.2}}, "ground_state": {"method": "r²SCAN", "program": "our DFT code", "energy_above_hull_meV_per_atom": 0, "magnetic_order": "none"}, "run_times": {"this_property": ["Our DFT code, r²SCAN single point with Bader charges (8 atoms, 900 k-points): 23 s on 4 vCPUs (AMD EPYC)."]}}